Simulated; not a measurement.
{"formula": "YbIr2", "space_group": "Fd-3m", "property": "surface energy and work function", "of": {"face": "(1 0 0)", "terminations": ["2 Ir, with Yb at 0.94 Å beneath it as cut", "Yb, with 2 Ir at 0.94 Å beneath it as cut"]}, "method": {"name": "r²SCAN on a slab", "program": "dft", "known_error": "In our r²SCAN tests on four faces of Fe and Ni, work functions were 0.25 to 1.0 eV too low, and Fe's mean surface energy matched measurement; other magnets' are untested."}, "notes": ["The slab was started in the crystal's magnetic order, and no other was tried at the face.", "Its f electrons can settle in other orbitals than the crystal's, which isn't checked directly. In our tests that moved a metal's surface energy by about 0.1 J/m², and made an oxide's far too high.", "The surface stress is rough: in our test on one face of a metal, it went from 0.8 to 1.9 N/m with the mesh and the thickness.", "The moments are sizes, for each element's outermost atoms, however deep those lie. Each is within a sphere whose radius is about 0.4 of its atom's shortest bond, so a change in that bond at the face changes the value by that alone.", "The cut breaks 35.6 Yb–Ir (3.11 Å), 14.2 Ir–Ir (2.65 Å) and 7.1 Yb–Yb (3.25 Å) bonds per nm², for the two new faces together.", "The slab's two sides differ, so its energy and stress are their means, and any pair of numbers is in the order of the terminations.", "The slab is bare and stoichiometric. A learned potential (PET-OMat) chose its cut and starting positions, from which r²SCAN relaxed it, with its middle held. A reconstruction may have been missed, and no other thickness was tried.", "The values leave out spin–orbit coupling.", "The remaining notes are on the crystal's structure and ground state.", "r²SCAN binds trivalent Yb too weakly, by about 0.6 eV for each Yb atom beyond its usual error, and divalent YbCl₂ by 0.4, in our tests against measurement. It also puts Yb's filled 4f levels too high, which narrows the gap of a compound of divalent Yb or closes it."], "caution": "Some of these results are doubtful; see the notes after them.", "values": {"mean_surface_energy_J_per_m2": 2.14, "work_function_eV": [4.74, 3.14], "mean_tensile_surface_stress_averaged_over_directions_N_per_m": 2.4, "outer_atoms_move_out_from_slab_middle_A": [{"Ir": -0.2}, {"Yb": -0.07}], "moment_within_spheres_of_topmost_atoms_μB": [{"Yb": 0.42}, {"Yb": 0.15}], "their_moment_within_spheres_in_the_crystal_μB": [{"Yb": 0.43}, {"Yb": 0.43}]}, "structure": {"origin_choice": 2, "cell": {"a": 7.498}, "sites": [["Yb", "8a", 0.125, 0.125, 0.125], ["Ir", "16d", 0.5, 0.5, 0.5]], "relaxed_in": "r²SCAN", "starting_structure": "a measured one from the Crystallography Open Database", "slab": {"atoms": 36, "thickness_A": 11.2, "surface_cell": {"a": 5.3, "b": 10.6, "gamma": 90.0}}}, "ground_state": {"method": "r²SCAN", "program": "dft", "energy_above_hull_meV_per_atom": 0, "magnetic_order": "antiferromagnetic"}, "notes_on_the_results": {"notes": ["Those differ slightly, which adds to the error of any difference between the runs, and can by itself fail a check.", "Another cut of this face, which the learned potential puts about as low or lower, wasn't calculated to the end or failed a check.", "The remaining notes are on the crystal's structure and ground state.", "DFT often gives a metal weak moments that the real one lacks, so this one's may not be real.", "Spin–orbit coupling takes the ground state's density of states at the Fermi level from 1.95 to 2.89 per eV per atom. So large a change may come from a sharp peak, and is then unreliable.", "Spin–orbit coupling takes the ground state's largest spin moment from 0.43 to 0.23 μB."]}, "run_times": {"this_property": ["The learned potential PET-OMat, first guess at the structure, which DFT may not use (12 atoms): 11 s on 4 vCPUs (AMD EPYC).", "The learned potential PET-OMat, screening and relaxations of candidate slabs, 3 runs (at most 96 atoms): from 57 s (1 face) to 2.5 min (7 faces) on 16 vCPUs (AMD EPYC), summing to 4.5 min.", "r²SCAN relaxation in a fixed cell, 2 runs (36 atoms, 28 k-points, spin-polarised, cell with vacuum): 7.8 min (6 steps) and 15 min (7 steps) on 16 vCPUs (AMD EPYC).", "r²SCAN single point, 5 runs (spin-polarised): from 2.9 min (12 atoms, 990 k-points) to 21 min (36 atoms, 66 k-points, cell with vacuum) on 16 vCPUs (AMD EPYC), summing to 37 min.", "r²SCAN relaxation in a fixed cell, with its SCF unconverged, 7 runs (spin-polarised, cell with vacuum): from 9.0 min (24 atoms, 49 k-points) to 5.0 h (72 atoms, 21 k-points) on 16 vCPUs (AMD EPYC), summing to 15 h.", "r²SCAN relaxation in a fixed cell, out of memory, 3 runs (spin-polarised, cell with vacuum): from 6 s (72 atoms, 21 k-points) to 9 s (48 atoms, 28 k-points) on 32 vCPUs (AMD EPYC), summing to 22 s.", "r²SCAN relaxation in a fixed cell, unfinished (72 atoms, 21 k-points, spin-polarised, cell with vacuum): 5.2 h on 16 vCPUs (AMD EPYC).", "r²SCAN relaxation in a fixed cell, unfinished (36 atoms, 28 k-points, spin-polarised, cell with vacuum): 5.0 h on 32 vCPUs (AMD EPYC).", "r²SCAN relaxation in a fixed cell (24 atoms, 49 k-points, spin-polarised, cell with vacuum, 6 steps): 70 min on 16 vCPUs (AMD EPYC).", "r²SCAN single point, with its SCF unconverged (24 atoms, 121 k-points, spin-polarised, cell with vacuum): 16 min on 16 vCPUs (AMD EPYC).", "r²SCAN single point (24 atoms, 121 k-points, spin-polarised, cell with vacuum): 38 min on 32 vCPUs (Intel Xeon).", "Together these used 551 vCPU-hours.", "These runs were for 7 cuts of its faces together."]}}